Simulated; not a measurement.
{"formula": "LaMg2ZnP3", "space_group": "P6_3/mmc", "property": "refractive index and optical absorption", "method": {"name": "r²SCAN by independent particles, moved to HSE06's gap, without excitons, local fields, phonons or spin–orbit coupling", "program": "dft", "known_error": "In our tests on 54 crystals with direct gaps over 1.2 eV, it missed the refractive index measured below the gap by 3% on average, while Abbe numbers were about a quarter too high, and absorption near the edge was often only half the measured."}, "notes": ["r²SCAN misplaces the f levels of La, so the transitions from or to them are unreliable.", "The onsets share the error of HSE06's gap. In our tests on 150 semiconductors to which it gave 1 to 4 eV, HSE06 missed the measured gap by 0.3 eV on average, and was up to about 1 eV too narrow in ionic ones."], "caution": "Some of these results are doubtful; see the notes after them.", "values": {"refractive_index_at_long_wavelengths": 2.97, "electronic_permittivity": 8.8, "refractive_index_at_589_nm": 3.93, "refractive_index_at_589_nm_by_polarisation": {"across c": 4.04, "along c": 3.69}, "birefringence_at_long_wavelengths": 0.18, "birefringence_at_589_nm": 0.354, "abbe_number": null, "onset_of_direct_absorption_at_1_per_μm_eV": 2.03, "onset_above_band_gap_eV": 0.93, "onset_of_direct_absorption_at_10_per_μm_eV": 2.16, "direct_absorption_at_589_nm_per_μm": 5.9, "efficiency_of_an_ideal_solar_cell_0.5_μm_thick_by_direct_absorption_percent": 9.9}, "structure": {"cell": {"a": 4.13, "c": 21.55}, "sites": [["La", "2a", 0, 0, 0], ["Mg", "4f", "1/3", "2/3", 0.6328], ["Zn", "2c", "1/3", "2/3", 0.25], ["P", "2d", "1/3", "2/3", 0.75], ["P", "4f", "1/3", "2/3", 0.0834]], "relaxed_in": "r²SCAN", "starting_structure": "a calculated one, made by putting other elements into a structure from the Materials Project or the Crystallography Open Database and relaxing it with the learned potential PET-OMat"}, "ground_state": {"method": "r²SCAN", "program": "dft", "energy_above_hull_meV_per_atom": 0, "magnetic_order": "none"}, "notes_on_the_results": {"notes": ["Every transition is moved up by 0.31 eV, which makes the least direct gap 2.02 eV, as in HSE06. The band gap in HSE06 is 1.10 eV, and without phonons nothing is absorbed between the two.", "The transition across r²SCAN's least direct gap, at Γ, is allowed: its Kane energy 2|p|²/m is 5.47 eV, as a mean over polarisations (8.2 across c and 0.00 along c). That is summed over the 2 transitions within about 0.03 eV of the lowest.", "The polarisations' onsets lie close together: their spread, from where one reaches 1 per μm to where all do, is 0.06 eV.", "Up to 9 eV, the mean ε₂, smoothed, has peaks of 8.1 at 2.9 eV and 16 at 5.1 eV.", "Light of 589 nm lies above the direct gap, so the index there is the real part of a complex one, which we haven't tested and which can change fast with the wavelength. The mean index rises by 0.0221 from 656 to 486 nm, for an Abbe number of 132.6, which doesn't count, since the crystal absorbs at or near those wavelengths.", "Sunlight (AM1.5G) offers 44.3 mA/cm² above the band gap of 1.10 eV, of which a film 500 nm thick on a mirror, with no reflection at its front, absorbs 13.9 by direct transitions. With only the radiative loss of a perfect absorber with that gap, a film's efficiency would be 9.9%. With so indirect a gap a real film also absorbs with a phonon's help, as silicon does, and could be far more efficient.", "The remaining notes are on the crystal's structure and ground state.", "At its size, the gap in r²SCAN is typically 20 to 40% too narrow, by our tests, and can be under half the real one."]}, "run_times": {"this_property": ["HSE06 single point with band energies (14 atoms, 98 k-points, bands at 3 k-points): 40 s on 16 vCPUs (AMD EPYC).", "r²SCAN single point with independent-particle optics, 2 runs (14 atoms, 162 k-points): 33 s (1 k-point for the optics, 48 empty bands) and 9.6 min (84 empty bands) on 4 vCPUs (AMD EPYC).", "Together these used 51 vCPU-minutes."]}}